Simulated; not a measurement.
{"formula": "Ba3InGaSi2", "space_group": "Imm2", "property": "orbital make-up of the electronic states", "method": {"name": "r²SCAN, with Löwdin's projections of the states", "program": "our DFT code", "known_error": "In our tests on 61 crystals, our DFT code and VASP agreed within 0.05 eV on a centre and 1 point on a share nine times in ten, but another choice of orbitals often changes a share by 10 to 60% of itself, and typically moves a centre by 0.1 eV, or by 0.3 for an early metal's d and 0.7 for a metal's p."}, "notes": ["Our DFT code projects the states on free atoms' orbitals, made orthogonal by Löwdin's method, and our own script averages over energy, so counts and shares are approximate.", "A shell's centre is the mean energy of the middle 80% of its filled states, over all its element's atoms, and its marks are the means around their 10% and 90% points. Its count includes its share of the bonds, so a formally empty shell has one too.", "Energies are from the Fermi level, and states are counted down to −17 eV. A shell may have gaps between its marks, so its centre is a mean and needn't be a level. Weight in a distant band can pull a mark far out, and the centre too.", "Densities of states are of both spins, and are converged to about 5%, except beside narrow peaks and in dips. Those at the Fermi level are averaged over about 0.1 eV, so beside a steep edge they take in its tail.", "The rest of the states lies in shells that aren't named, such as most elements' outer s, or in no orbital, as between the atoms. Most metals' empty p shells aren't projected on, so their neighbours' counts and shares take in part of that weight.", "The empty d shell of Ba is projected on for the shares, and not for the counts.", "The d shell of Ba is wide enough to take in part of the neighbours' states, so its weight at the Fermi level can be too high.", "These states are calculated without spin–orbit coupling, which would split Ba 5p and In 5p."], "values": {"filled_shells": {"Ba 5p": {"electrons_per_atom": 6.0, "centre_eV": -13.94, "lower_mark_eV": -14.3, "upper_mark_eV": -13.5}, "In 5s": {"electrons_per_atom": 1.2, "centre_eV": -5.89, "lower_mark_eV": -8.3, "upper_mark_eV": -2.9}, "In 5p": {"electrons_per_atom": 2.5, "centre_eV": -2.57, "lower_mark_eV": -8.6, "upper_mark_eV": -0.4}, "Ga 4s": {"electrons_per_atom": 1.2, "centre_eV": -6.52, "lower_mark_eV": -8.7, "upper_mark_eV": -3.3}, "Ga 4p": {"electrons_per_atom": 2.6, "centre_eV": -2.55, "lower_mark_eV": -8.3, "upper_mark_eV": -0.4}, "Si 3p": {"electrons_per_atom": 3.6, "centre_eV": -1.73, "lower_mark_eV": -4.9, "upper_mark_eV": -0.7}}, "states_at_the_fermi_level_per_eV_per_atom": 0.38, "mean_states_per_eV_per_atom_in_ranges_from_the_fermi_level": {"−1.5 to 0 eV": 0.64, "−0.3 to 0 eV": 0.47, "0 to 0.3 eV": 0.33, "0 to 1.5 eV": 0.55}, "shares_at_the_fermi_level_percent": {"Ba 5d": 60, "Si 3p": 13, "Ga 4p": 10, "In 5p": 9, "Ga 4s": 1, "In 5s": 1, "the rest": 5}, "states_at_the_fermi_level_per_eV_per_atom_of_its_element": {"Ba 5d": 0.53, "In 5s": 0.035, "In 5p": 0.25, "Ga 4s": 0.037, "Ga 4p": 0.26, "Si 3p": 0.18}}, "structure": {"cell": {"a": 4.372, "b": 5.124, "c": 20.206}, "sites": [["Ba", "2a", 0, 0, 0], ["Ba", "2a", 0, 0, 0.3689], ["Ba", "2b", 0, 0.5, 0.6789], ["In", "2b", 0, 0.5, 0.2461], ["Ga", "2b", 0, 0.5, 0.1147], ["Si", "2a", 0, 0, 0.5491], ["Si", "2a", 0, 0, 0.8217]], "relaxed_in": "r²SCAN", "starting_structure": "a calculated one from the Open Quantum Materials Database"}, "ground_state": {"method": "r²SCAN", "program": "our DFT code", "energy_above_hull_meV_per_atom": 38, "magnetic_order": "none"}, "notes_on_the_results": {"notes": ["Within 1.5 eV of the Fermi level the density of states, per eV and atom and averaged over about 0.1 eV, is highest (0.95) at −1.20 eV. It stays above half of that from −2.18 to −0.63 eV, which reaches beyond those 1.5 eV. Within 1.5 eV of the Fermi level it is lowest (0.30) at +0.20 eV."]}, "run_times": {"this_property": ["Our DFT code, r²SCAN single point with density of states, 2 runs (7 atoms, 8×8×8 k-mesh, 15×15×15 k-mesh for the density of states): 64 to 77 s each on 16 vCPUs (AMD EPYC).", "Of these, the runs added for the analysis of the shells (methods run: r²SCAN) used 17 vCPU-minutes.", "Of these, the runs added for the analysis of the Fermi level (methods run: r²SCAN) used 21 vCPU-minutes.", "A calculation may also rest on runs that weren't added for it."]}}